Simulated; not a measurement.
{"formula": "LiBiMo2O8", "space_group": "I-4", "property": "effective masses", "method": {"name": "r²SCAN without spin–orbit coupling or phonons, as the bare bands' conductivity masses, averaged over each edge's carriers at 300 K", "program": "The DFT code and BoltzTraP2 26.3.1", "known_error": "Without spin–orbit coupling, masses in compounds of Tl, Pb, Bi, Po or At can be far off, and in our tests on two lead chalcogenides were about four times the measured ones or more."}, "notes": ["A carrier's mass is the harmonic mean over directions.", "The distance to the next band is the least at one k-point, among the states within 0.1 eV of the edge.", "Spin–orbit coupling on its heavy atoms can change the masses markedly.", "Values are capped at 50 mₑ. A heavier mass is only rough, and the interpolation's noise can make it far too light.", "Coordinates of k are in the reciprocal axes of the conventional cell.", "The remaining notes are on the crystal's structure and ground state.", "With spin–orbit coupling a gap in r²SCAN is usually too narrow, so it needn't be nearer the real one than the gap without."], "structure": {"cell": {"a": 5.212, "c": 11.271}, "sites": [["Li", "2a", 0, 0, 0], ["Bi", "2c", 0, 0.5, 0.25], ["Mo", "2b", 0, 0, 0.5], ["Mo", "2d", 0, 0.5, 0.75], ["O", "8g", 0.1519, 0.2554, 0.835], ["O", "8g", 0.1543, 0.7603, 0.4134]], "relaxed_in": "r²SCAN", "starting_structure": "a calculated one from the Open Quantum Materials Database"}, "values": {"electron_mass_mₑ": 1.6, "electron_masses_by_direction_mₑ": {"in the ab plane": 1.1, "along c": "over 50"}, "electron_density_of_states_mass_mₑ": 6.6, "effective_density_of_conduction_states_at_300_K_per_cm3": 4.2e+20, "conduction_bottom_at": "zone-boundary point k = (0.5, 0, 0.5)", "distance_to_the_next_conduction_band_eV": 0.57, "hole_mass_mₑ": 1.5, "hole_masses_by_direction_mₑ": {"in the ab plane": 1.0, "along c": "over 50"}, "hole_density_of_states_mass_mₑ": 3.4, "effective_density_of_valence_states_at_300_K_per_cm3": 1.5e+20, "valence_top_at": "zone-boundary point k = (0.5, 0.5, 0.5)", "distance_to_the_next_valence_band_eV": 0.95}, "ground_state": {"method": "r²SCAN", "program": "dft", "energy_above_hull_meV_per_atom": 9, "magnetic_order": "none"}, "notes_on_the_results": {"notes": ["Electrons, whose edge lies at the zone-boundary point k = (0.5, 0, 0.5): 1.07 mₑ in the ab plane and 98 along c, with a harmonic mean of 1.60. Their density-of-states mass, with all bands and valleys, is 6.56 mₑ. At the edge's own wavevector, the next band lies 0.83 eV higher. Among the states within 0.1 eV of the edge, that vertical distance falls to about 0.57 eV.", "Holes, whose edge lies at the zone-boundary point k = (0.5, 0.5, 0.5): 1.03 mₑ in the ab plane and 71 along c, with a harmonic mean of 1.53. Their density-of-states mass, with all bands and valleys, is 3.36 mₑ. At the edge's own wavevector, the next band lies 1.22 eV lower. Among the states within 0.1 eV of the edge, that vertical distance falls to about 0.95 eV.", "The remaining notes are on the crystal's structure and ground state.", "Without spin–orbit coupling, a wide gap in r²SCAN of an oxide of Bi is typically within about 10% of the measured edge of absorption."]}, "run_times": {"this_property": ["r²SCAN single point with band energies, 2 runs (12 atoms, 75 k-points): 7 s (bands at 1 k-point) and 19 s (bands at 67 k-points) on 4 vCPUs (Intel Xeon).", "r²SCAN single point with band energies, 4 runs (12 atoms, 75 k-points): from 12 s to 28 s (both of those: bands at 320 k-points) on 16 vCPUs, summing to 74 s.", "BoltzTraP2, band interpolation and Boltzmann transport (12 atoms, 3 bands, 584 irreducible k-points): 7 s on 4 vCPUs (AMD EPYC).", "Together these used 22 vCPU-minutes."]}}